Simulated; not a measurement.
{"formula": "Mg6InGa2", "space_group": "Immm", "property": "plasma frequency and Fermi velocity", "method": {"name": "r²SCAN", "program": "The DFT code and BoltzTraP2 26.3.1", "known_error": "In our tests on 28 metals, its plasma frequencies missed the measured ones by 13% in the median and were mostly too high, most of all in the magnets Fe and FeSn, at 1.7 and 2.6 times the measured."}, "notes": ["BoltzTraP2 interpolated the bands from 4913 irreducible k-points. The sums over the Fermi surface are at 300 K, without spin–orbit coupling. The plasma frequency is Drude's, unscreened. All electrons are taken to have one mean free path λ, which isn't calculated. Correlations that make electrons heavier are left out."], "structure": {"cell": {"a": 8.805, "b": 8.781, "c": 9.953}, "sites": [["Mg", "8l", 0, 0.2074, 0.2494], ["Mg", "8m", 0.2906, 0, 0.3253], ["Mg", "8n", 0.2849, 0.1951, 0], ["In", "2a", 0, 0, 0], ["In", "2c", 0.5, 0.5, 0], ["Ga", "4g", 0, 0.346, 0], ["Ga", "4j", 0.5, 0, 0.1257]], "relaxed_in": "r²SCAN", "starting_structure": "a calculated one from the Alexandria database"}, "values": {"plasma_frequency_eV": 4.88, "rms_fermi_velocity_1e5_m_per_s": 7.36, "resistivity_times_mean_free_path_1e-16_ohm_m2": 16.2, "lowest_plasma_frequency_eV": 4.64, "highest_plasma_frequency_eV": 5.26, "resistivity_times_mean_free_path_along_best_axis_1e-16_ohm_m2": 13.9, "resistivity_times_mean_free_path_along_worst_axis_1e-16_ohm_m2": 17.9}, "ground_state": {"method": "r²SCAN", "program": "dft", "energy_above_hull_meV_per_atom": 40, "magnetic_order": "none"}, "notes_on_the_results": {"notes": ["The plasma frequency is 5.26 eV along c, 4.72 along a and 4.64 along b, with a root mean square of 4.88. On their own k-mesh, these sums have 0.36 states per eV and atom at the Fermi level.", "The resistivity times λ is 13.9 × 10⁻¹⁶ Ω m² along c, 17.4 along a and 17.9 along b, with a harmonic mean of 16.2."]}, "run_times": {"this_property": ["r²SCAN single point with band energies, 13 runs (18 atoms, 5×5×5 k-mesh): from 6 s (bands at 38 k-points) to 3.7 min (bands at 1,638 k-points) on 16 vCPUs, summing to 11 min.", "BoltzTraP2, band interpolation and Boltzmann transport, 5 runs (18 atoms, 9 bands): from 5 s (38 irreducible k-points) to 25 s (1,728 irreducible k-points) on 4 vCPUs (AMD EPYC), summing to 56 s.", "BoltzTraP2, band interpolation and Boltzmann transport (18 atoms, 9 bands, 4,913 irreducible k-points): 2.5 min on 32 vCPUs (AMD EPYC).", "Together these used 4.5 vCPU-hours."]}}